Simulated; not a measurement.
{"formula": "YbPd3B", "space_group": "Pm-3m", "property": "electric field gradients and quadrupole couplings", "method": {"name": "r²SCAN", "program": "our DFT code", "known_error": "In our tests on 74 crystals, none a known magnet or with a U, 83 quadrupole couplings lay typically 10% from the measured ones, but small ones can be far off, and in four salts with nearly degenerate d orbitals Fe's Mössbauer splittings were mostly 1.6 to 3 times too large."}, "notes": ["The gradients are for atoms at rest. Vzz is the tensor's principal value of largest size. A coupling is the size of eQVzz/h, for the isotope's tabulated quadrupole moment Q (Stone, IAEA, INDC(NDS)-0833, 2021).", "Spin–orbit coupling is left out, which can move the gradients at and beside Yb. In our tests it moved some heavy elements' by next to nothing, and Bi's in Bi₂Se₃ by over half.", "The gradient at Pd is what is left of large parts that cancel. In our repeats of gradients over 0.3 × 10²¹ V/m² that passed our other checks, our DFT code's and VASP's sizes differed by over a quarter at 3 of 36 sites of Pd and 12 of 55 of Pt.", "The remaining notes are on the crystal's structure and ground state.", "r²SCAN binds trivalent Yb too weakly, by about 0.6 eV for each Yb atom beyond its usual error, and divalent YbCl₂ by 0.4, in our tests against measurement. It also puts Yb's filled 4f levels too high, which narrows the gap of a compound of divalent Yb or closes it.", "r²SCAN can give a metal moments that are too large, or that the real one lacks, and can choose the wrong order."], "caution": "Some of these results are doubtful; see the notes after them.", "values": {"sites": {"Yb": {"Vzz_1e21_V_per_m2": null}, "Pd": {"Vzz_1e21_V_per_m2": -5.62, "asymmetry": 0.03, "Vzz_axis": "along ⟨100⟩ (towards a neighbouring B)", "isotope": "105Pd", "quadrupole_coupling_size_MHz": 89.7, "highest_NQR_line_MHz": 26.9}, "B": {"Vzz_1e21_V_per_m2": 0.01}}}, "structure": {"cell": {"a": 4.275}, "sites": [["Yb", "1a", 0, 0, 0], ["Pd", "3c", 0, 0.5, 0.5], ["B", "1b", 0.5, 0.5, 0.5]], "relaxed_in": "r²SCAN", "starting_structure": "a calculated one from the Materials Project"}, "ground_state": {"method": "r²SCAN", "program": "our DFT code", "energy_above_hull_meV_per_atom": 148, "magnetic_order": "antiferromagnetic"}, "notes_on_the_results": {"notes": ["In 10²¹ V/m², Vzz comes out as +0.11 (asymmetry 0.00) at Yb. That isn't given as a value, since the f shell may be partly filled, and this calculation can't be relied on for which of its orbitals are filled.", "Among the atoms of Pd, Vzz lies along 3 different directions.", "By Löwdin's projections, Pd's d orbitals hold 9.23 electrons, and dxy + dx²−y² − (dxz + dyz)/2 − dz² is +0.27, with z along the axis of Vzz. These counts move charge from anions to cations, so they compare only between sites with like neighbours, and to about 0.03 electron. A positive imbalance makes Vzz more positive, but uneven p orbitals, which aren't counted, often outweigh it.", "At B, a coarser mesh of k-points may change the gradient by up to a quarter, or by 0.04 × 10²¹ V/m² where it is small.", "At B the asymmetry comes out as 0.00, and 11B's coupling and highest NQR line as 0.0079 and 0.004 MHz. Only Vzz is given as a value, and it shows only that the gradient is near zero, since in a metal so small a one may be mostly the k-mesh's noise.", "The gradients are those of the magnetic state, whose order, uneven filling of the orbitals or slight distortion can give a site a gradient or an asymmetry that the structure's symmetry forbids. Where it makes a site's atoms differ, the largest is given. Vzz runs from −5.62 to −5.45 at Pd. An NQR line leaves out the hyperfine field of that order, which would split it."]}, "run_times": {"this_property": ["Our DFT code, r²SCAN single point with electric field gradients, 2 runs (10 atoms, spin-polarised): 91 s (2,560 k-points) and 2.5 min (1,210 k-points) on 16 vCPUs (AMD EPYC).", "Our DFT code, r²SCAN single point (10 atoms, 512 k-points, spin-polarised): 5.0 min on 4 vCPUs (AMD EPYC).", "Together these used 85 vCPU-minutes."]}}